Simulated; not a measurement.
{"material": "amorphous B₆₀N₃₀C₁₀ at 2.279 g/cm³", "family": "covalent amorphous films", "design": {"base": "B", "second": "N", "second_percent": 30, "third": "C", "third_percent": 10, "fourth": null, "fourth_percent": 0, "packing": 71}, "nominal_atomic_percent": {"B": 60.0, "C": 10.0, "N": 30.0}, "method": "One cell of this glass, which learned potentials quenched from the melt and DFT then relaxed. One cell's values scatter about the glass's. Springs hindered gas molecules from forming while it was hot, and where there is Si they also hinder any O from bonding to C or H. The density is an input. So fast a quench leaves far more dangling bonds than a real film has, and the composition may really crystallise or unmix. VASP then calculated the cells in r²SCAN+rVV10 at one k-point, without spin. A cell counts as relaxed if no force is over 0.15 eV/Å. A learned potential proposes how the ions follow a strain or a field, and directions in which it slides are pinned. That can leave one cell's modulus a fifth too high. The moduli are Voigt's averages, an upper bound. Neighbours are counted within 0.4 Å of the sum of their covalent radii but not across four-membered rings, and their means are over the atoms other than hydrogen. The mean bond length averages each kind of bond's median, and leaves out bonds to hydrogen. The formation energy is from the elements' crystals and molecules, whose runs had their own cutoff and k-meshes, with no correction. The electrons' responses are plain r²SCAN's. The spectrum is of independent electrons on a finer mesh, with the empty bands raised by HSE06's shift. The index is at 633 nm, from ε∞ in a finite field, with that spectrum's dispersion. A defect's absorption can pull a cell's index below √ε∞.", "check_against_measurements": {"summary": "Against measurements on deposited films, at their measured densities, this method's mean error, and its root-mean-square error in a change, were: Young's modulus 15% high and 31% (9 cases, and 4 with no value); index 31% high and 76% (10 cases, and 7 with no value); dielectric constant κ 4% low and 23% (13 cases, and 1 with no value). Over amorphous materials of all sorts, they were 1% high and 2% for 50 bond lengths, and 1% high and 13% for 53 coordination numbers. The index did no better than predicting no change. No formation energy or thermal conductivity was compared.", "properties": {"Young's modulus": {"bar": "missed, with an error in a change of 31%, against a bar of 22% and 143% for predicting no change", "least_change_taken_as_resolved": "37%"}, "dielectric constant κ": {"bar": "missed, with an error in a change of 23%, against a bar of 15% and 40% for predicting no change", "least_change_taken_as_resolved": "27%"}, "mean bond length": {"bar": "missed, with an error in a change of 2.7% among films, against a bar of 2% and 22% for predicting no change", "least_change_taken_as_resolved": "4%"}, "mean coordination number": {"bar": "missed, with an error in a change of 13% (15% among films), against a bar of 10% and 69% for predicting no change", "least_change_taken_as_resolved": "17%"}}, "failed": {"refractive index": "an error in a change of 76%, against a bar of 3.5% and 18% for predicting no change"}}, "atoms_in_the_cell": {"B": 60, "C": 10, "N": 30}, "density_g_per_cm3": 2.279, "youngs_modulus_gpa": 210.387, "mean_coordination": 3.6, "mean_bond_length_angstrom": 1.577, "formation_energy_ev_per_atom": -0.389, "pressure_gpa": -2.011, "bulk_modulus_gpa": 139.434, "shear_modulus_gpa": 84.254, "failures": [], "structure_from_the_learned_potential": {"cubic_cell_side_angstrom": 9.533, "positions_angstrom": {"B": [[7.604, 9.522, 1.479], [0.488, 3.696, 1.533], [2.767, 5.017, 6.027], [8.367, 0.651, 4.11], [0.072, 8.034, 8.419], [7.713, 1.235, 7.561], [7.65, 4.807, 5.913], [5.667, 5.421, 1.632], [1.5, 4.668, 2.565], [3.967, 7.917, 4.754], [1.622, 4.108, 4.32], [8.258, 1.947, 0.364], [3.807, 8.979, 7.103], [3.031, 2.223, 0.729], [6.077, 3.952, 2.779], [0.979, 0.983, 2.912], [0.931, 2.421, 4.37], [7.483, 1.641, 2.906], [7.262, 6.486, 6.618], [2.724, 1.522, 7.459], [3.867, 5.003, 3.725], [8.157, 7.466, 0.631], [1.99, 6.397, 1.046], [6.29, 6.154, 8.755], [1.47, 2.533, 0.294], [2.912, 5.46, 8.612], [4.112, 3.609, 7.235], [5.889, 7.835, 1.053], [1.636, 7.656, 3.493], [1.797, 7.794, 6.126], [6.008, 8.568, 3.37], [5.256, 1.38, 7.307], [0.237, 5.542, 9.077], [5.732, 1.962, 1.69], [0.107, 3.757, 3.58], [0.317, 9.361, 1.332], [4.001, 6.379, 0.14], [6.594, 7.161, 5.012], [9.183, 2.164, 3.089], [5.012, 1.995, 3.987], [6.338, 8.594, 7.579], [2.307, 1.571, 3.853], [0.278, 1.185, 9.475], [6.626, 3.454, 6.812], [3.833, 7.731, 2.316], [9.096, 4.955, 4.798], [0.69, 2.427, 8.242], [3.412, 1.699, 2.601], [1.239, 5.56, 5.424], [9.163, 6.721, 4.941], [9.354, 6.034, 1.881], [8.756, 8.522, 2.504], [8.282, 8.959, 6.202], [0.544, 1.637, 5.829], [7.68, 4.582, 0.565], [1.699, 9.017, 8.293], [0.248, 4.988, 6.551], [5.222, 5.108, 5.749], [0.325, 1.894, 1.459], [7.934, 4.862, 7.604]], "C": [[0.787, 8.9, 2.758], [8.95, 0.644, 5.514], [6.169, 2.505, 3.286], [1.099, 7.154, 4.896], [4.244, 1.914, 1.363], [7.43, 9.311, 3.172], [3.73, 1.499, 4.117], [8.002, 7.519, 5.618], [7.164, 1.527, 1.287], [8.745, 1.963, 8.483]], "N": [[2.666, 4.421, 3.32], [5.47, 8.021, 4.614], [0.627, 9.226, 9.336], [3.253, 7.07, 1.134], [5.037, 5.036, 2.856], [7.627, 9.285, 7.474], [6.782, 4.524, 1.635], [4.006, 2.191, 7.35], [8.433, 7.077, 2.01], [5.18, 9.434, 7.341], [8.982, 6.968, 9.087], [6.46, 5.722, 5.348], [7.122, 4.975, 8.81], [5.356, 4.098, 6.732], [1.369, 1.971, 7.046], [5.488, 6.446, 0.475], [3.271, 8.127, 6.06], [1.211, 6.184, 2.281], [3.933, 5.273, 5.152], [2.867, 0.171, 7.973], [7.047, 8.438, 0.566], [9.128, 4.826, 0.891], [6.354, 7.074, 7.678], [6.551, 2.048, 7.183], [3.051, 4.618, 7.416], [5.174, 8.248, 2.198], [3.153, 7.794, 3.547], [1.135, 8.048, 7.427], [9.386, 4.775, 7.833], [1.69, 5.779, 9.308]]}}, "structure_relaxed_by_dft": {"cubic_cell_side_angstrom": 9.533, "positions_angstrom": {"B": [[7.523, 0.03, 1.454], [0.677, 3.83, 1.28], [2.769, 4.998, 6.113], [8.43, 0.623, 4.053], [9.227, 8.281, 8.209], [7.808, 1.198, 7.63], [7.646, 4.834, 5.905], [5.655, 5.412, 1.665], [1.618, 4.768, 2.328], [3.93, 7.887, 4.753], [1.495, 4.15, 4.313], [8.347, 2.034, 0.418], [3.831, 8.901, 7.136], [3.042, 2.147, 0.729], [6.078, 3.939, 2.779], [0.957, 1.018, 2.85], [0.962, 2.319, 4.374], [7.427, 1.596, 2.878], [7.242, 6.459, 6.634], [2.758, 1.426, 7.502], [3.81, 5.005, 3.75], [8.111, 7.524, 0.596], [1.996, 6.587, 0.951], [6.291, 6.105, 8.788], [1.522, 2.587, 0.291], [2.905, 5.484, 8.636], [4.145, 3.537, 7.309], [5.868, 7.841, 1.064], [1.614, 7.598, 3.417], [1.704, 7.874, 6.073], [6.007, 8.56, 3.399], [5.296, 1.3, 7.36], [0.202, 5.77, 9.034], [5.744, 1.954, 1.658], [9.427, 3.532, 3.981], [0.342, 9.276, 1.256], [4.016, 6.395, 0.161], [6.548, 7.107, 5.024], [9.151, 2.133, 3.145], [4.977, 1.988, 4.012], [6.408, 8.527, 7.685], [2.315, 1.537, 3.833], [0.345, 1.266, 9.504], [6.636, 3.362, 6.874], [3.843, 7.753, 2.309], [9.142, 4.935, 4.903], [0.739, 2.395, 8.245], [3.523, 1.496, 2.66], [1.302, 5.564, 5.391], [9.121, 6.688, 4.94], [9.365, 6.113, 1.834], [8.728, 8.567, 2.449], [8.276, 8.933, 6.143], [0.544, 1.571, 5.852], [7.72, 4.646, 0.589], [1.612, 9.008, 8.236], [0.523, 5.072, 6.672], [5.214, 5.008, 5.769], [0.312, 2.067, 1.459], [7.956, 4.881, 7.598]], "C": [[0.794, 8.923, 2.69], [8.932, 0.6, 5.486], [6.138, 2.493, 3.276], [1.073, 7.137, 4.848], [4.253, 1.799, 1.36], [7.391, 9.335, 3.149], [3.714, 1.453, 4.205], [7.956, 7.5, 5.596], [7.184, 1.566, 1.261], [8.786, 2.004, 8.507]], "N": [[2.556, 4.5, 3.316], [5.446, 7.969, 4.623], [0.597, 9.313, 9.313], [3.278, 7.197, 1.071], [4.98, 4.993, 2.856], [7.82, 9.17, 7.589], [6.805, 4.55, 1.67], [4.046, 2.114, 7.423], [8.405, 7.116, 1.988], [5.246, 9.351, 7.376], [8.9, 7.104, 9.022], [6.439, 5.649, 5.344], [7.137, 4.947, 8.817], [5.378, 4.033, 6.782], [1.405, 1.897, 7.064], [5.489, 6.424, 0.502], [3.232, 8.114, 6.053], [1.247, 6.308, 2.194], [3.918, 5.169, 5.191], [2.877, 0.068, 8.008], [6.979, 8.482, 0.539], [9.166, 4.952, 0.84], [6.359, 7.023, 7.701], [6.602, 1.954, 7.233], [3.076, 4.559, 7.487], [5.184, 8.245, 2.224], [3.142, 7.75, 3.527], [0.954, 8.185, 7.307], [9.409, 4.906, 7.832], [1.68, 5.982, 9.211]]}}, "run_times": ["melt and quenches on learned NEPs in LAMMPS, and an anneal on PET-MAD-S 1.6, 6 runs (100 atoms): 4,791 to 4,851 s each on 4 vCPUs (AMD EPYC).", "r²SCAN+rVV10 relaxation in VASP, 6 runs (100 atoms): 427 to 2,133 s each on 16 vCPUs (AMD EPYC, Intel Xeon).", "r²SCAN response to a field in VASP, 3 runs (100 atoms): 792 to 1,108 s each on 16 vCPUs (AMD EPYC).", "r²SCAN+rVV10 force constants in VASP, 3 runs (100 atoms): 426 to 646 s each on 16 vCPUs (AMD EPYC, Intel Xeon).", "r²SCAN+rVV10 elastic constants in VASP, 5 runs (100 atoms): 464 to 1,351 s each on 16 vCPUs (AMD EPYC, Intel Xeon).", "HSE06 levels in VASP, 4 runs (100 atoms): 48 to 287 s each on 16 vCPUs (AMD EPYC).", "r²SCAN optical spectrum in VASP, 4 runs (100 atoms): 178 to 288 s each on 16 vCPUs (AMD EPYC, Intel Xeon).", "r²SCAN response to a field in VASP, with no result: 50 s on 16 vCPUs (Intel Xeon).", "r²SCAN+rVV10 elastic constants in VASP, with no result: 277 s on 16 vCPUs (AMD EPYC)."]}